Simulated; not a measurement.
{"formula": "CaGaO(BO3)", "space_group": "Ccc2", "property": "point defect", "of": {"defect": "Li on Ca's site"}, "method": {"name": "HSE06 supercell at one k-point, with the atoms held where r²SCAN left them after a search in PBEsol, and corrected for its size", "program": "VASP 6.6.1, with our DFT code for the band gap and the permittivities, and pydefect 0.10.1 for the correction", "known_error": "Only two deep acceptors' levels were checked, which were 0.06 and 0.13 eV deeper than measured; it binds localised holes less deeply than our study in r²SCAN, by up to 2 eV in the widest gaps."}, "notes": ["Charges from +3 to −1 were calculated, in a supercell of 84 atoms whose images lie 10.2 Å apart. There, at one mean-value k-point, away from Γ, VASP relaxed 19 defect structures with PBEsol, and then, with r²SCAN, the best at each charge that the defect held. A relaxation stops, often at its first step in the second functional, once it is predicted to gain under 4 meV more in the first or 8 meV in the second, and that gain is counted. One that runs out of steps may have up to 50 meV left. The size correction (after Kumagai and Oba) uses a static permittivity of 5.7 to 8.0 by axis.", "This Li has no valence electron left to give once the defect's charge is −1, so at +1 the further holes are on the host's atoms. Only the nearest neighbours are listed, so longer bonds may be left out.", "The remaining notes are on the crystal's structure and ground state.", "The gap in r²SCAN is typically 20 to 30% too narrow, by our tests."], "caution": "Some of these results are doubtful; see the notes after them.", "structure": {"cell": {"a": 8.302, "b": 15.485, "c": 5.846}, "sites": [["Ca", "8d", 0.1421, 0.0909, 0], ["Ga", "8d", 0.0178, 0.2941, 0.2731], ["B", "8d", 0.24, 0.3917, 0.5401], ["O", "8d", 0.0368, 0.2288, 0.0182], ["O", "8d", 0.129, 0.0569, 0.5735], ["O", "8d", 0.1528, 0.3701, 0.7333], ["O", "8d", 0.1971, 0.3641, 0.3229]], "relaxed_in": "r²SCAN", "starting_structure": "a measured one from the Crystallography Open Database"}, "values": {"host_band_gap_eV": 5.86, "stable_charges": [1, -1], "further_charges_may_be_stable": true, "transition_levels": [{"charges": "+1/-1", "above_valence_band_eV": 1.17, "below_conduction_band_eV": 4.69}]}, "ground_state": {"method": "r²SCAN", "program": "our DFT code", "energy_above_hull_meV_per_atom": 10, "magnetic_order": "none"}, "notes_on_the_results": {"notes": ["VASP then ran HSE06 on three of the defect's structures and on the perfect cell, with the atoms held. Those are the states that were stable in r²SCAN or might become so, and the hybrid hasn't tested any other charge. The valence-band top is the perfect cell's highest level, moved by r²SCAN's step from its k-point to the true top, and the gap of 5.9 eV is HSE06's by our DFT code.", "As the Fermi level rises through the gap, the defect's charge goes from +1 to −1. (+1/−1) lies 1.17 eV above the valence-band top and 4.69 eV below the conduction-band bottom. It takes more than one electron at once, but there the charge 0 lies 0.06 eV higher, so near that a negative U isn't shown.", "Counting from the valence-band top, the study from r²SCAN's energies, in the same gap, has (+1/0) unsettled at 0.13 eV; (0/−1) at 2.01 eV. That study's energy at a charge of 0 isn't plain r²SCAN's, whose self-interaction tends to spread a carrier. The trapped hole's energy is taken from its orbital, as calculated in the same structure without that carrier.", "At a charge of −1, it has 4 O at 2.08 to 2.34 Å, where Ca had 6 O at 2.31 to 2.55 Å (of which 2 O are now 2.66 to 3.46 Å away), and lies 0.4 Å off the site. At a charge of +1, it has 4 O at 2.08 to 2.28 Å, where Ca had 6 O at 2.31 to 2.55 Å (of which 2 O are now 2.64 to 3.16 Å away), and lies 0.5 Å off the site, and one O atom has moved 1.5 Å off its site, and two O have formed a bond of 1.49 Å.", "At a charge of +1, HSE06 leaves a force of 1.0 eV/Å, net of any in the perfect cell, on an atom, so that state might gain up to some tenths of an eV by relaxing. With self-interaction taken out, the study in r²SCAN traps a hole 2.01 eV from the valence-band top, at a charge of 0. Methods can differ by half an eV or more on such a carrier, even on one structure.", "HSE06 often makes so wide a gap too narrow, by a few tenths of an eV or, in the widest, by over 2 eV, so levels may lie further from one edge or both than is given, and one just inside the true gap may be missed."]}, "run_times": {"this_property": ["Our DFT code, r²SCAN single point (28 atoms, 24 k-points): 9 s on 4 vCPUs (Intel Xeon 6975P-C).", "Our DFT code, HSE06 single point with band energies (28 atoms, 24 k-points, bands at 1 k-point): 1.7 min on 16 vCPUs (AMD EPYC).", "Our DFT code, r²SCAN single point with band energies (28 atoms, 48 k-points, bands at 4 k-points): 30 s on 4 vCPUs (AMD EPYC).", "Our DFT code, r²SCAN DFPT Γ-point phonons, permittivity and Born charges with their ground state (28 atoms, 24 k-points, further k-points of its own for the field's response): 82 s on 16 vCPUs (AMD EPYC).", "pydefect, finite-size charge corrections, 31 runs: 2 to 5 s each on 4 vCPUs, summing to 88 s.", "Its runs, timed or not, include those on the perfect crystal, and the semilocal search for the defect's structures."]}}